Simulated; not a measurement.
{"formula": "Cd3Se2S", "space_group": "Cc", "property": "point defect", "of": {"defect": "interstitial H"}, "method": {"name": "HSE06 supercell at one k-point, with the atoms held where r²SCAN+rVV10 left them after a search in PBEsol, and corrected for its size", "program": "VASP 6.6.1, with our DFT code for the band gap and the permittivities, and pydefect 0.10.1 for the correction", "known_error": "Hydrogen's levels were 0.09 eV from measured ones on average in eight semiconductors."}, "notes": ["Charges from +1 to −1 were calculated, in a supercell of 48 atoms whose images lie 11.2 Å apart. There, at one mean-value k-point, away from Γ, VASP relaxed eleven defect structures with PBEsol, and then, with r²SCAN+rVV10, the best at each charge that the defect held. A relaxation stops, often at its first step in the second functional, once it is predicted to gain under 4 meV more in the first or 8 meV in the second, and that gain is counted. One that runs out of steps may have up to 50 meV left. The size correction (after Kumagai and Oba) uses a static permittivity of 9.6.", "Only its likeliest places were calculated, so a lower one may have been missed. Only the nearest neighbours are listed, so longer bonds may be left out.", "A shallow level's depth isn't the hybrid's own, since the model takes its mass and permittivity from the study in r²SCAN.", "The remaining notes are on the crystal's structure and ground state.", "The gap in r²SCAN+rVV10 is typically 20 to 30% too narrow, by our tests."], "structure": {"cell": {"a": 7.366, "b": 12.766, "c": 7.362, "beta": 109.42}, "sites": [["Cd", "4a", 0, 0.0779, 0], ["Cd", "4a", 0.0025, 0.2439, 0.5121], ["Cd", "4a", 0.0154, 0.4163, 0.0131], ["Se", "4a", 0.3802, 0.084, 0.1332], ["Se", "4a", 0.3814, 0.2524, 0.6327], ["S", "4a", 0.3809, 0.4185, 0.1338]], "relaxed_in": "r²SCAN+rVV10", "starting_structure": "a calculated one from the Alexandria database"}, "values": {"host_band_gap_eV": 1.69, "stable_charges": [1, 0], "transition_levels": [{"charges": "+1/0", "above_valence_band_eV": 1.67, "below_conduction_band_eV": 0.02, "kind": "shallow donor"}]}, "ground_state": {"method": "r²SCAN+rVV10", "program": "our DFT code", "energy_above_hull_meV_per_atom": 3, "magnetic_order": "none"}, "notes_on_the_results": {"notes": ["VASP then ran HSE06 on three of the defect's structures and on the perfect cell, with the atoms held. Those are the states that were stable in r²SCAN or might become so, and the hybrid hasn't tested any other charge. The valence-band top is the perfect cell's highest level, moved by r²SCAN's step from its k-point to the true top, and the gap of 1.7 eV is HSE06's by our DFT code.", "As the Fermi level rises through the gap, the defect's charge goes from +1 to 0. (+1/0) is shallow: no deeper state of its electron was found, and a hydrogen-like model with a calculated band mass of 0.13 free-electron masses binds it by roughly 0.019 eV. No negative state was found to be stable in the gap (though the crossing (+1/−1) lies only 0.17 eV inside the conduction band).", "Counting from the valence-band top, the study from r²SCAN+rVV10's energies, in the same gap, has (+1/−1) at 1.66 eV.", "At a charge of +1, it has 1 S at 1.32 Å."]}, "run_times": {"this_property": ["Our DFT code, r²SCAN single point, 2 runs (12 atoms): 14 s (3×3×3 k-mesh) and 37 s (5×5×5 k-mesh) on 4 vCPUs (AMD EPYC).", "Our DFT code, r²SCAN single point with band energies (12 atoms, 3×3×3 k-mesh, bands at 78 k-points): 16 s on 16 vCPUs (AMD EPYC).", "Our DFT code, r²SCAN single point with band energies, 2 runs (12 atoms): 17 s (4×4×4 k-mesh, bands at 4 k-points) and 18 s (3×3×3 k-mesh, bands at 11 k-points) on 4 vCPUs (AMD EPYC).", "Our DFT code, HSE06 single point with band energies (12 atoms, 60 k-points, bands at 1 k-point): 3.4 min on 16 vCPUs (AMD EPYC).", "Our DFT code, r²SCAN DFPT Γ-point phonons, permittivity and Born charges with their ground state (12 atoms, 80 k-points, 6×6×6 k-mesh for the density and further k-points of its own for the field's response): 5.8 min on 16 vCPUs (AMD EPYC).", "pydefect, finite-size charge corrections, 13 runs: 2 to 3 s each on 4 vCPUs, summing to 34 s.", "Its runs, timed or not, include those on the perfect crystal, and the semilocal search for the defect's structures."]}}